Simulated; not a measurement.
{"molecule": "CH2(SiMe3)2", "what": "The cross section and rate for the ionisation of bis(trimethylsilyl)methane by electrons, with its polarisability, in the gas", "formula": "C7H20Si2", "smiles": "C[Si](C)(C)C[Si](C)(C)C", "about": "Each species is calculated as one molecule in vacuum, in its lowest form found. Molecules are chosen to fill series, and some have never been made.", "series": ["The ions of carbosilanes, in the gas"], "method": {"structure": "The lowest form found of the neutral, a singlet, from starts that the learned potential OrbMol-v2 proposed. It was relaxed in ωB97X-D3(BJ), in PySCF.", "cross_section": "The binary-encounter-Bethe (BEB) model of Kim and Rudd (Phys. Rev. A 50, 3954), a formula with no fitted constant, on the binding and kinetic energies of Hartree–Fock orbitals from PySCF 2.15.1. Those are in def2-TZVP. The level with the largest share (97%) of the orbital that ωB97X-D3(BJ)'s ion lacks is moved to ωB97M-V's vertical ionisation energy, as is any that lies above that, and the others keep Hartree–Fock's energies, which are often too deep. The rates depend strongly on those levels, so they're rougher than the peak. It's the total over all the ions that a collision gives, but leaves out excitation followed by autoionisation. Orbitals of like energies are listed together. Atoms beyond Ne have that basis uncontracted, and SBKJC core potentials, after Huo and Kim (Chem. Phys. Lett. 319, 576). Ionisation from those cores is left out.", "on_G₀W₀'s_levels": "The same sum, on ωB97X-D3(BJ)'s orbitals in that basis, with their binding energies from PySCF's G₀W₀ (density-fitted, by analytic continuation), and with no level moved. Each estimates a band of the photoelectron spectrum, without spin–orbit coupling, though beyond about 20 eV a real band often breaks up into satellites. Levels that DFT puts deeper than 40 eV only keep DFT's energies, and are marked so. A level's make-up is Löwdin's, in the free atoms' orbitals.", "dipole_and_polarisability": "ωB97M-V without its VV10 term, in PySCF, with all electrons in x2c-TZVPPall and diffuse functions. The polarisability is the electronic part alone, from the dipole in small static fields."}, "checks_against_measurements": ["On 13 measured peak cross sections of main-group molecules (etchants, CO2 and halides of Si, Ga, Ge and Sn), BEB on Hartree–Fock's levels is off by a mean of 1.54 Å² (20.6%), and it misses the limits that were set beforehand (20% in values, 50% in their differences, and 85% of those with the right sign). Its mean signed error is -9.8%, and its largest is 3.71 Å². Its differences between related molecules are 38% off, and 10 of the 11 that are clearly not zero have the right sign. On those 13, BEB on G₀W₀'s levels is off by 22.7%, and misses the limits too. On 7 more (alcohols, oxides of nitrogen and C2H2), which are too few to judge, the two are off by 12.5% and 20.6%, or 16.1% and 19.5% with a rough value for SiMe4.", "The rates, and the cross sections away from the peak, aren't checked.", "On 240 measured photoelectron bands up to 20 eV, of 50 small closed-shell molecules with no metal (matched in order), G₀W₀ is off by a mean of 0.24 eV (1.6%) and at most 1.0 eV, which passes the limit of 3% that was set beforehand. On 58 measured first bands of closed shells, many with heavy atoms, G₀W₀ is off by a mean of 0.15 eV (1.3%) and at most 0.5 eV, which passes the limit of 3% that was set beforehand. Radicals' aren't checked.", "On 16 measured polarisabilities (of hydrides, halides, three metallocenes and OsO4), ωB97M-V is off by a mean of 0.31 Å³ (3.6%), which passes the limit of 6% that was set beforehand, as do its trends. Its mean signed error is -2.2%, and its largest is 0.93 Å³. Its differences between related molecules are 11% off, and 23 of the 23 that are clearly not zero have the right sign."], "vertical_ionisation_energy_eV": {"ωB97M-V": 9.63, "PBE0-D3(BJ)": 9.27, "r²SCAN-D4": 9.02, "B2GP-PLYP-D3(BJ)": 9.58, "CCSD(T)": 9.75}, "Hartree–Fock_orbitals_[binding_eV,kinetic_eV,electrons]": [[10.8, 30.0, 2, "moved to the ionisation energy"], [11.2, 29.6, 2], [11.5, 28.8, 4], [11.8, 28.1, 2], [12.6, 26.8, 2], [14.3, 26.6, 10], [14.7, 25.3, 4], [15.1, 23.9, 6], [15.5, 22.7, 4], [15.7, 22.1, 2], [16.7, 20.8, 2], [17.1, 19.9, 2], [24.9, 32.9, 10], [26.0, 28.6, 2], [26.7, 26.1, 2], [304.6, 435.9, 14]], "BEB_cross_section_Å²": {"10 eV": 0.0544, "12 eV": 0.558, "15 eV": 2.65, "20 eV": 9.03, "30 eV": 18.0, "50 eV": 25.1, "70 eV": 26.4, "100 eV": 25.4, "200 eV": 19.8, "500 eV": 11.4, "1000 eV": 6.84}, "its_peak": {"eV": 71, "Å²": 26.4}, "BEB_rate_coefficient_for_Maxwellian_electrons_m³_per_s": {"kT = 2 eV": {"value": 4.4e-16, "with_the_methods'_highest_and_lowest_ionisation_energies": [4.3e-16, 5.2e-16]}, "kT = 3 eV": {"value": 4.2e-15, "with_the_methods'_highest_and_lowest_ionisation_energies": [4.1e-15, 4.6e-15]}, "kT = 5 eV": {"value": 3.1e-14, "with_the_methods'_highest_and_lowest_ionisation_energies": [3.1e-14, 3.2e-14]}, "kT = 10 eV": {"value": 1.8e-13, "with_the_methods'_highest_and_lowest_ionisation_energies": [1.7e-13, 1.8e-13]}}, "on_G₀W₀'s_levels": {"G₀W₀_levels_[binding_eV,kinetic_eV,electrons,make-up]": [[10.0, 30.8, 2, "72% C 2p"], [10.4, 30.3, 2, "70% C 2p"], [10.7, 29.4, 4, "69% C 2p"], [10.9, 28.7, 2, "69% C 2p"], [11.7, 27.4, 2, "65% C 2p"], [13.4, 27.2, 10, "58% C 2p, 39% H 1s"], [13.8, 25.8, 4, "60% C 2p, 36% H 1s"], [14.2, 24.3, 6, "59% C 2p, 35% H 1s"], [14.5, 22.9, 4, "59% C 2p, 32% H 1s"], [14.8, 22.2, 2, "59% C 2p, 32% H 1s"], [15.3, 21.2, 2, "59% C 2p"], [15.7, 20.2, 2, "60% C 2p, 24% Si 3s"], [21.4, 33.8, 2, "52% C 2s, 31% H 1s"], [21.9, 33.7, 8, "52% C 2s, 37% H 1s"], [23.0, 27.3, 4, "48% C 2s, 30% H 1s"], [278.7, 435.5, 14, "99% C 1s", "DFT's"]], "BEB_cross_section_Å²": {"10 eV": 0.00206, "12 eV": 0.922, "15 eV": 3.94, "20 eV": 11.3, "30 eV": 21.2, "50 eV": 28.5, "70 eV": 29.6, "100 eV": 28.2, "200 eV": 21.7, "500 eV": 12.4, "1000 eV": 7.44}, "its_peak": {"eV": 68, "Å²": 29.6}, "BEB_rate_coefficient_for_Maxwellian_electrons_m³_per_s": {"kT = 2 eV": 6.1e-16, "kT = 3 eV": 5.6e-15, "kT = 5 eV": 3.9e-14, "kT = 10 eV": 2.1e-13}, "agreement": "Its first level, at 9.98 eV, is 4% above ωB97M-V's vertical ionisation energy. Its peak is 12% above that on Hartree–Fock's levels, and its rate at kT = 3 eV is 33% above theirs."}, "in_ωB97M-V": {"dipole_moment_D": 0.14, "mean_polarisability_Å³": 20.6}, "atoms_in_ωB97X-D3(BJ)_Å": "C 0.000 0.000 0.000; Si 0.648 1.403 -1.065; C 1.648 0.669 -2.471; C -0.819 2.336 -1.770; C 1.733 2.510 -0.016; Si 2.166 4.219 -0.642; C 3.614 4.882 0.351; C 0.709 5.377 -0.413; C 2.655 4.191 -2.453; H -0.619 -0.696 -0.588; H 0.829 -0.576 0.441; H -0.618 0.384 0.828; H 2.515 0.108 -2.085; H 1.032 -0.032 -3.059; H 2.025 1.442 -3.157; H -1.413 2.810 -0.972; H -1.482 1.646 -2.318; H -0.505 3.125 -2.472; H 2.672 1.960 0.173; H 1.249 2.638 0.969; H 3.374 4.914 1.426; H 3.882 5.903 0.035; H 4.505 4.245 0.225; H 0.403 5.418 0.645; H 0.975 6.400 -0.724; H -0.164 5.062 -1.004; H 2.980 5.194 -2.776; H 3.490 3.495 -2.632; H 1.817 3.888 -3.100", "run_times": ["ωB97X-D3(BJ) relaxations of a neutral species, with its vibrations, and its single points in four functionals and with spin–orbit coupling, and its ions at that structure, its Hartree–Fock orbitals and its dipole in small fields, in PySCF (29 atoms): 643 s on 16 vCPUs (AMD EPYC).", "ωB97X-D3(BJ) single points of a neutral and its cation, with the neutral's Hartree–Fock orbitals and G0W0 levels, in PySCF (29 atoms): 295 s on 16 vCPUs (AMD EPYC)."]}